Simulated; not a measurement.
{"formula": "MnFeAl2", "space_group": "P4/mmm", "property": "core-level shift in X-ray photoemission", "of": {"line": "Al 2p", "reference": "aluminium, in space group 225"}, "method": {"name": "r²SCAN without spin–orbit coupling, with a core electron lifted to the Fermi level on one atom in a supercell of 32 atoms, and the valence electrons relaxed (ΔSCF). Our own script subtracts the reference crystal's result", "program": "VASP 6.6.1", "known_error": "Our only tests on magnets were ten lines of Fe, Co, Ni, NiO, Co₃Sn₂S₂, CuBi₂O₄ and VN (to which r²SCAN gives moments), of which divalent Cu's lay 1.5 eV below the measured one, and the others from 0.7 below to 0.4 above, while in ionic oxides without moments most lines were about 1 eV too high."}, "notes": ["The spins were started in the crystal's antiferromagnetic order. The reference, aluminium, is calculated with no moments allowed, so any shift includes what the moments themselves do.", "A positive shift is a higher binding energy than the reference's. The initial-state part is from the level's depth in the ground state, and the screening part is positive where the hole is screened less well than in the reference. Satellites, vibrations and surfaces are left out.", "The level's depth is from the crystal's own cell, and the screening part from two runs of the supercell with the same settings, with the hole and without. There the hole's atom is a species of its own, and the others may have softer PAW files.", "The reference was calculated at its measured structure.", "The remaining notes are on the crystal's structure and ground state.", "r²SCAN can give a metal moments that are too large, or that the real one lacks, and can choose the wrong order."], "structure": {"cell": {"a": 3.812, "c": 3.677}, "sites": [["Mn", "1a", 0, 0, 0], ["Fe", "1c", 0.5, 0.5, 0], ["Al", "2e", 0, 0.5, 0.5]], "relaxed_in": "r²SCAN", "starting_structure": "a calculated one from the Alexandria database"}, "values": {"binding_energy_from_the_fermi_level_eV": 72.01, "binding_energy_shift_eV": -0.69, "initial_state_part_eV": -0.99, "screening_part_eV": 0.3, "counted_from": "the Fermi level", "reference_counted_from": "the Fermi level"}, "ground_state": {"method": "r²SCAN", "program": "our DFT code", "energy_above_hull_meV_per_atom": 0, "magnetic_order": "antiferromagnetic"}, "run_times": {"this_property": ["VASP, r²SCAN ground state with its core levels, 2 runs: 12 s (1 atom, 23×23×23 k-mesh) and 3.5 min (8 atoms, 810 k-points, spin-polarised) on 16 vCPUs (AMD EPYC).", "VASP, r²SCAN ΔSCF core-level binding energy from a ground state and a core-hole run, 2 runs: 77 s (27 atoms, 4×4×4 k-mesh) and 8.0 min (32 atoms, 75 k-points, spin-polarised) on 16 vCPUs (AMD EPYC).", "Together these used 3.5 vCPU-hours.", "Its runs, timed or not, include those on its reference."]}}